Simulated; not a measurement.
{"material": "amorphous La₂Ti₂O₇ on GaN", "family": "amorphous insulators on GaN and silicon carbide", "design": {"channel": "GaN", "host": "Ti", "guest": "La", "share": 0.5, "nitrogen": 0}, "what": "band alignment of amorphous La₂Ti₂O₇ on GaN(0001)", "method": "The line-up is the mean of 10 stacks in r²SCAN, and the insulator's edges are the median of 6 vibrating cells in dielectric-dependent PBE0. All were quenched with the learned potential PET-MAD. The channel's edges are HSE06's, with spin–orbit coupling. The code is our DFT code, but for the channel's lattice and spin–orbit shift and the permittivity, which are VASP's. The interfaces are abrupt, with no interlayer. A stack has a gap if r²SCAN gives it over 0.3 eV at its one k-point. The others are averaged in, and the barriers are unsound if they are the majority. The optical permittivity is from r²SCAN in VASP.", "check_against_measurements": {"summary": "Barriers for holes were compared with 18 photoemission values from three groups, mostly of simple oxides on GaN. A change of insulator within one group's values was 0.63 eV off, against 1.03 eV for predicting no change, but among the metal oxides alone it was hardly better than predicting no change. Barriers for electrons failed the same check (1.6 eV off, no better than no change), and oxynitrides, the interface's own dipole and the other properties are unchecked.", "properties": {"barrier for holes": {"bar": "missed, with an error in a change of 0.63 eV, where 0.5 was allowed and predicting no change gives 1.03", "least_change_taken_as_resolved": "0.65 eV"}}, "failed": {"barrier for electrons": "an error in a change of 1.63 eV, against a bar of 0.50 and 1.60 for predicting no change"}}, "known_limit": "Against 12 measured cases on GaN and SiC, ten of this method's conduction edges were within about 0.8 eV, as often high as low. MgO's was about 3 eV too low, and that of an oxide of Al and Ti 1.5 eV too high. So a change in the barrier for electrons between insulators was no better than predicting none.", "caveats": ["By our own rule, a cell is partly crystallised if its cations' strongest Bragg peak is over half a perfect crystal's. Glassy ones have 0.15 to 0.4 of it, and some lie between.", "The hybrid's gaps of these glasses can miss those of real films by about 2 eV either way. Silica's is 9.9 eV against a measured 8.9 (Afanas'ev and Stesmans, 2000), and MgO's barriers on GaN are 2.3 eV for holes and 0.1 for electrons, against a measured 1.2 and 2.8 (Supardan and colleagues, 2019)."], "against_photoemission": "This very pair wasn't compared. In the check's La₂O₃ on GaN, the barrier for holes is 0.97 eV below one group's measured value. In the check's TiO₂ on GaN, the insulator's conduction edge over the channel's valence edge is 0.53 eV above one group's measured value, and the barrier for holes is 0.34 eV above one group's measured value. This design may miss by another amount.", "percent_of_stacks_with_a_gap": 100.0, "channel_gap_ev": 3.154, "values": {"electron_barrier_ev": 1.283, "hole_barrier_ev": 0.652, "insulator_gap_ev": 5.089, "density_g_cm3": 5.027, "optical_permittivity": 4.379}, "standard_errors_of_sampling": {"electron_barrier_ev": 0.109, "hole_barrier_ev": 0.114, "insulator_gap_ev": 0.129, "density_g_cm3": 0.051, "optical_permittivity": 0.046}, "partly_crystallised_but_counted_with_the_rest": {"stacks": "0 of 10", "cells_of_the_glass": "0 of 6"}, "definitions": "The barrier for holes is the channel's valence edge less the insulator's, and that for electrons is the insulator's conduction edge less the channel's. By our own rule, the glass's valence edge passes over one filled level for every 20 anions, which in oxides usually puts it 0.2 to 0.7 eV under the highest, and with nitrogen can put it further. Its conduction edge passes over up to as many empty levels that are spread over fewer than ten atoms.", "run_times": ["r²SCAN and HSE06 on the channel's crystal in our DFT code (4 atoms): 11 s on 16 vCPUs (Intel Xeon).", "melt, quench and vibrations of the glass with PET-MAD, 6 runs (99 atoms): 1,944 to 2,293 s each on 4 vCPUs (AMD EPYC).", "r²SCAN relaxation of the glass in our DFT code, 6 runs (99 atoms): 175 to 718 s each on 16 vCPUs (AMD EPYC, Intel Xeon).", "levels of the glass in our DFT code, once with HSE06 and twice with dielectric-dependent PBE0, 6 runs (99 atoms): 275 to 429 s each on 16 vCPUs (AMD EPYC, Intel Xeon).", "melt and quench of the insulator on the channel with PET-MAD, 10 runs (276 atoms): 981 to 1,899 s each on 16 vCPUs (AMD EPYC).", "r²SCAN relaxation of the stack in our DFT code, 10 runs (366 atoms): 310 to 1,060 s each on 16 vCPUs (AMD EPYC, Intel Xeon)."]}